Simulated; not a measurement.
{"formula": "Sr3Si0.25Ge0.75O", "space_group": "Pnma", "property": "random alloy", "of": {"alloy": "Sr3Si1-xGexO", "x": 0.75}, "method": {"name": "r²SCAN+rVV10 on a special quasirandom cell of 120 atoms, at 0 K and without the entropy of mixing; the gap is HSE06's without spin–orbit coupling, self-consistent on one k-point, plus what a dense mesh adds in the end members, and with degenerate band edges averaged", "program": "The DFT code, and icet 4.0 for the arrangement", "known_error": "In our tests on 27 semiconductors to which it gave under 1 eV, HSE06 missed the measured gap by 0.2 eV on average; in 15 alloys, mostly of tetrahedral semiconductors, its bowing was 0.2 eV off on average."}, "notes": ["In our tests two codes' mixing energies differed by up to 1.3 meV per atom, which here would be 0.03 eV in the interaction parameter."], "values": {"band_gap_eV": 0.71, "band_gap_with_spin_orbit_eV": 0.67, "gap_type": "direct", "valence_top_at": "Γ", "conduction_bottom_at": "Γ", "bowing_at_this_x_eV": 0.07, "end_members_gaps_in_this_structure_eV": {"Sr3SiO": 0.7, "Sr3GeO": 0.73}, "mixing_energy_meV_per_atom": 0.0, "interaction_parameter_eV_per_shared_site": 0.0, "formation_energy_eV_per_atom": -1.611, "density_g_per_cm3": 4.45, "volume_Å3_per_atom": 25.39, "volume_above_vegards_law_percent": 0.0}, "structure": {"cell": {"a": 7.105, "b": 10.055, "c": 7.11}, "sites": [["Sr", "4c", 0.0068, 0.25, 0.0568], ["Sr", "8d", 0.2241, 0.0293, 0.7239], [{"Si": 0.25, "Ge": 0.75}, "4c", 0.4816, 0.25, -0.0043], ["O", "4a", 0, 0, 0]], "relaxed_in": "r²SCAN+rVV10", "starting_structure": "one between the relaxed Sr3SiO and Sr3GeO, both begun in the structure of Sr3SiO, which is a measured one from the Crystallography Open Database"}, "ground_state": {"method": "r²SCAN+rVV10", "program": "dft", "energy_above_hull_meV_per_atom": 0}, "notes_on_the_results": {"notes": ["The gap with spin–orbit coupling is HSE06's, less the 0.04 eV that the coupling takes from r²SCAN+rVV10's gap in this cell.", "The structure is the supercell's average, in Sr3SiO's symmetry, and the atoms lie up to 0.01 Å from its sites. A learned potential took the relaxation's first steps, and DFT finished it.", "The formation energy is relative to fcc Sr (ferromagnetic in r²SCAN+rVV10, unlike the real metal; the moments lower that metal by about 8 meV per Sr atom), diamond Ge, diamond Si and O₂ molecules."]}, "run_times": {"this_property": ["r²SCAN+rVV10 single point (20 atoms, 24 k-points, spin-polarised): 26 s on 4 vCPUs (AMD EPYC).", "r²SCAN+rVV10 single point (20 atoms, 72 k-points): 9 s on 16 vCPUs (AMD EPYC).", "r²SCAN+rVV10 relaxation (20 atoms, 36 k-points, 5 steps): 12 s on 16 vCPUs (AMD EPYC).", "r²SCAN+rVV10 single point with band energies, 2 runs (20 atoms, 54 k-points): 6 s (bands at 5 k-points) and 16 s (bands at 74 k-points) on 16 vCPUs (AMD EPYC).", "The learned potential PET-MAD, first guess at the structure, which DFT may not use (20 atoms): 14 s on 4 vCPUs (AMD EPYC).", "r²SCAN+rVV10 single point, 3 runs (20 atoms): from 33 s (48 k-points) to 52 s (24 k-points, spin-polarised) on 4 vCPUs (Intel Xeon), summing to 2.0 min.", "r²SCAN+rVV10 single point (20 atoms, 72 k-points): 11 s on 16 vCPUs (Intel Xeon).", "r²SCAN+rVV10 relaxation, 2 runs: 16 s (20 atoms, 36 k-points, 5 steps) and 6.2 min (120 atoms, 2×2×2 k-mesh, 4 steps) on 16 vCPUs (Intel Xeon).", "r²SCAN+rVV10 single point with band energies, 3 runs: from 6 s (20 atoms, 54 k-points, bands at 5 k-points) to 60 s (120 atoms, 1 k-point, bands at 1 k-point) on 16 vCPUs, summing to 91 s.", "r²SCAN+rVV10 single point with band energies, 2 runs (20 atoms, 6 k-points, bands at 1 k-point): 12 to 16 s each on 4 vCPUs (Intel Xeon).", "The learned potential PET-MAD, relaxations of the shaken end members, with the choice of their supercell (120 atoms): 42 s on 4 vCPUs (Intel Xeon).", "HSE06 single point with band energies, 2 runs (20 atoms, 32 k-points, bands at 1 k-point): 41 to 52 s each on 32 vCPUs (Intel Xeon).", "HSE06 single point with band energies, 2 runs (20 atoms, 6 k-points, bands at 1 k-point): 42 to 66 s each on 16 vCPUs (Intel Xeon).", "icet and the learned potential PET-MAD, search for a special quasirandom structure, and its relaxation to start DFT from (120 atoms): 48 s on 4 vCPUs (AMD EPYC).", "r²SCAN+rVV10+SOC single point with band energies, 3 runs (bands at 1 k-point): from 12 s (20 atoms, 6 k-points) to 4.6 min (120 atoms, 1 k-point) on 16 vCPUs (Intel Xeon), summing to 5.1 min.", "HSE06 single point with unfolded bands (120 atoms, 1 k-point, bands at 1 k-point): 38 min on 32 vCPUs (Intel Xeon).", "Together these used 26 vCPU-hours.", "Its runs, timed or not, include those on its pure end members."]}}